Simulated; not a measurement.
{"formula": "TiBi", "space_group": "P6_3/mmc", "property": "orbital make-up of the electronic states", "method": {"name": "r²SCAN, with Löwdin's projections of the states", "program": "our DFT code", "known_error": "In our tests on 61 crystals, our DFT code and VASP agreed within 0.05 eV on a centre and 1 point on a share nine times in ten, but another choice of orbitals often changes a share by 10 to 60% of itself, and typically moves a centre by 0.1 eV, or by 0.3 for an early metal's d and 0.7 for a metal's p."}, "notes": ["Our DFT code projects the states on free atoms' orbitals, made orthogonal by Löwdin's method, and our own script averages over energy, so counts and shares are approximate.", "A shell's centre is the mean energy of the middle 80% of its filled states, over all its element's atoms, and its marks are the means around their 10% and 90% points. Its count includes its share of the bonds, so a formally empty shell has one too.", "Energies are from the Fermi level, and states are counted down to −17 eV. A shell may have gaps between its marks, so its centre is a mean and needn't be a level. Weight in a distant band can pull a mark far out, and the centre too.", "Densities of states are of both spins, and are converged to about 5%, except beside narrow peaks and in dips. Those at the Fermi level are averaged over about 0.1 eV, so beside a steep edge they take in its tail.", "The rest of the states lies in shells that aren't named, such as most elements' outer s, or in no orbital, as between the atoms. Most metals' empty p shells aren't projected on, so their neighbours' counts and shares take in part of that weight.", "These states are calculated without spin–orbit coupling, which would split Bi 6p.", "The remaining notes are on the crystal's structure and ground state.", "r²SCAN can give a metal moments that are too large, or that the real one lacks, and can choose the wrong order."], "values": {"filled_shells": {"Ti 3d": {"electrons_per_atom": 2.9, "centre_eV": -1.63, "lower_mark_eV": -4.4, "upper_mark_eV": -0.2}, "Bi 6s": {"electrons_per_atom": 1.7, "centre_eV": -11.31, "lower_mark_eV": -12.0, "upper_mark_eV": -9.8}, "Bi 6p": {"electrons_per_atom": 3.8, "centre_eV": -2.93, "lower_mark_eV": -4.7, "upper_mark_eV": -1.6}}, "states_at_the_fermi_level_per_eV_per_atom": 0.72, "mean_states_per_eV_per_atom_in_ranges_from_the_fermi_level": {"−1.5 to 0 eV": 0.49, "−0.3 to 0 eV": 0.87, "0 to 0.3 eV": 0.7, "0 to 1.5 eV": 1.47}, "shares_at_the_fermi_level_percent": {"Ti 3d": 94, "Bi 6p": 3, "the rest": 3}, "states_at_the_fermi_level_per_eV_per_atom_of_its_element": {"Ti 3d": 1.35, "Bi 6s": 0.002, "Bi 6p": 0.042}}, "structure": {"cell": {"a": 4.19, "c": 6.307}, "sites": [["Ti", "2a", 0, 0, 0], ["Bi", "2c", "1/3", "2/3", 0.25]], "relaxed_in": "r²SCAN", "starting_structure": "a calculated one from the Open Quantum Materials Database"}, "ground_state": {"method": "r²SCAN", "program": "our DFT code", "energy_above_hull_meV_per_atom": 22, "magnetic_order": "antiferromagnetic"}, "notes_on_the_results": {"notes": ["Within 1.5 eV of the Fermi level the density of states, per eV and atom and averaged over about 0.1 eV, is highest (2.17) at +1.25 eV. Within 1.5 eV of the Fermi level it is lowest (0.24) at −1.00 eV."]}, "run_times": {"this_property": ["Our DFT code, r²SCAN single point with density of states (8 atoms, 270 k-points, 1,584-point k-mesh for the density of states, spin-polarised): 36 s on 16 vCPUs (AMD EPYC)."]}}